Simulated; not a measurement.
{"formula": "NiCl2", "space_group": "R-3m", "property": "relaxed structure and ground state", "method": {"name": "vdW-DF-cx", "program": "VASP 6.6.1", "in_general": "The crystal is relaxed with density functional theory in VASP, a plane-wave PAW code, using vdW-DF-cx, a nonlocal van der Waals functional, with spin. DFT starts from a learned potential's guess (PET-MAD or PET-OMat) where that lies near the starting structure, and from the starting structure too where the guess goes far. A few collinear magnetic orders are tried wherever a moment survives, and the relaxation keeps the starting symmetry unless such an order lowers it. All this is at 0 K, for perfectly ordered crystals, without zero-point energy, spin–orbit coupling or a Hubbard U. VASP gives the energies, forces and stresses, and our own optimiser moves the atoms and the cell, with the stress corrected for the finite cutoff.", "caveats": ["This functional's exchange is a GGA's, which makes a magnetic insulator's gap far too narrow, or closes it. In our test rev-vdW-DF2 gave NiCl₂ 1.0 eV, where HSE06 gave 4.2."]}, "notes": ["This functional's exchange is a GGA's, which makes a magnetic insulator's gap far too narrow, or closes it. In our test rev-vdW-DF2 gave NiCl₂ 1.0 eV, where HSE06 gave 4.2."], "structure": {"cell": {"a": 3.431, "c": 17.095}, "sites": [["Ni", "3a", 0, 0, 0], ["Cl", "6c", 0, 0, 0.257]], "relaxed_in": "vdW-DF-cx", "starting_structure": "a measured one from the Crystallography Open Database", "before_relaxation": {"space_group": "R-3m", "cell": {"a": 3.483, "c": 17.4}, "sites": [["Ni", "3a", 0, 0, 0], ["Cl", "6c", 0, 0, 0.2551]]}}, "values": {"volume_Å3_per_atom": 19.36, "density_g_per_cm3": 3.7, "formation_energy_eV_per_atom": -0.753, "band_gap_eV": 1.04, "least_direct_gap_eV": 1.23, "magnetic_order": "antiferromagnetic", "net_spin_moment_μB_per_formula_unit": 0.0, "largest_atomic_spin_moment_μB": 1.44}, "measured": ["Measured at an unlisted temperature: a = 3.483 Å and c = 17.400 Å (Ferrari et al., Acta Crystallographica 16, 846, 1963; COD 2310380). The relaxed volume is 4.7% smaller. In the measured cell, the relaxed fractional coordinates put every atom within 0.04 Å of its measured place."], "notes_on_the_results": {"notes": ["Relaxed NiCl₂: space group R-3m, 3 atoms in the primitive cell, 19.36 Å³ per atom, 3.70 g/cm³", "Neighbours: Ni has 6 Cl at 2.37 Å [NiCl₆ octahedron]. Cl has 3 Ni at 2.37 Å. The shortest Ni–Ni distance is 3.43 Å.", "The strongest bonds, judged by their lengths, form layers, and the shortest contact between those is Cl–Cl at 3.67 Å.", "Formation energy: −0.753 eV per atom, from ferromagnetic fcc Ni (space group Fm-3m) and Cl₂ molecules.", "Magnetism: antiferromagnetic, with no net moment. Spins are parallel out to 5.94 Å, and opposed in all of the Ni–Ni pairs at 6.03 Å and in none at 6.86 Å. The spins form alternating (001) layers, 5.7 Å apart. The moments within atomic spheres, whose radii are about 0.4 of each atom's shortest bond and so grow with it, are Ni ±1.44, Cl ±0.22 μB.", "This is the lowest state found from eight collinear starts. On the structure relaxed from parallel spins, rougher runs with fewer k-points give the states these energies in meV per Ni, by the share of Ni–Ni pairs that are opposed: this order (none at 3.43 Å, none at 5.94 Å and all at 6.08 Å), −5.2; parallel, 0; 1/3 at 3.43 Å, 2/3 at 5.94 Å and 1/6 at 6.08 Å, +4.5; 2/3 at 3.43 Å, 1/3 at 5.94 Å and 1/3 at 6.08 Å, +21. With each relaxed and with the full k-points, this state lies 5.5 meV per Ni below parallel spins. The list leaves out further states, from +23 up.", "Band gap (vdW-DF-cx): 1.04 eV, indirect. The least direct gap is 1.23 eV. That is in the zone of the magnetic cell, which is twice as large as the crystal's primitive cell and folds its bands."]}, "run_times": {"this_calculation": ["VASP, vdW-DF-cx single point, 12 runs: from 16 s (3 atoms, 196 k-points, light settings) to 2.6 min (12 atoms, 64 k-points, spin-polarised, light settings) on 16 vCPUs, summing to 11 min.", "The learned potential PET-OMat, finite-difference Hessian to precondition DFT's relaxation, 5 runs: from 11 s to 14 s (both of those: 3 atoms) on 4 vCPUs (AMD EPYC), summing to 63 s.", "VASP, vdW-DF-cx relaxation, 5 runs (spin-polarised): from 82 s (3 atoms, 196 k-points, 3 steps) to 3.5 min (3 atoms, 81 k-points, 6 steps) on 16 vCPUs, summing to 12 min.", "VASP, vdW-DF-cx single point with band energies (6 atoms, 196 k-points, bands at 122 k-points, spin-polarised): 2.4 min on 16 vCPUs (AMD EPYC).", "Together these used 6.9 vCPU-hours."]}}